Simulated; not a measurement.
{"film": "amorphous Ga–Zn oxide (Ga:Zn = 5:1)", "defect": "none", "method": "Plane-wave PAW DFT in VASP 6.6.1, with the potentials In_d, Ga_d_GW, Zn, O and H, at 450 eV, in a periodic amorphous cell of about 72 metal atoms, made self-consistent at the one k-point (¼, ¼, ¼). Each run begins with a rough one in PBEsol, which in a charged cell gives a BRMIX warning, as it starts from neutral atoms. Every run is a single point at a structure that r²SCAN relaxed in our DFT code, in a cell that a learned potential had quenched. r²SCAN and LAK are meta-GGAs, and HSE06 is a screened hybrid. A quadrupole coupling, as NMR sees it, is C_Q = eQV_zz/h, where V_zz is the largest principal value in size of the electric field gradient at the nucleus, with the atoms at rest and no spin. η is that tensor's asymmetry, from 0 to 1, and near 1 the sign of C_Q means little. Q is 2.85783 for ²H, −25.58 for ¹⁷O, 772 for ¹¹⁵In, 107 for ⁷¹Ga and 122 for ⁶⁷Zn, in mb (Pyykkö, Mol. Phys. 116, 1328, 2018), the last good to 8%. The cores are frozen, so their polarisation is left out. Semicore r²SCAN frees the s and p shells under the metals' d shells, with their _sv_GW potentials at 520 eV. In, Ga and Zn count as bonded to O within 2.65, 2.35 and 2.5 Å, and to H within 2.45, 2.2 and 2.25, and H to O within 1.3.", "film's_making": "The film is modelled by 8 cubic, periodic and stoichiometric cells of 174 atoms, with no surface and no hydrogen of their own. A learned potential cooled each from a melt, at 10 K/ps from 1,900 to 700 K, at no pressure. r²SCAN relaxed the cells to zero pressure, though a cube keeps a shear stress of about 1 GPa, and aged them: it put a vacancy (neutral, and +2) or a proton at each O, or a hydride beside each metal atom, relaxed, undid that and relaxed again, and kept any form that was over 0.04 eV lower with no O–O or metal–metal bond. A wider search can still find lower ones. A sputtered or ALD film isn't made so, and its structure may differ.", "known_errors": "Against PySCF's r²SCAN with all electrons in 11 small molecules, the gradients at In, Ga and Zn were on average 10 to 12% too small with the usual potentials, and 2 to 4% with semicore ones, which free the next s and p shells. With either they were about 4% too small at O, and 3% too large at H. In four cells of amorphous InGaZnO₄, semicore potentials raised In's by 10%, Ga's by 9% and Zn's by 4%. No value here is corrected for that. In five defects' cells with the usual potentials, a cutoff of 600 eV or four k-points moved an element's in r²SCAN by under 1% on average. No larger cell was tried, and no second code has repeated a film.", "lab_check": "Against seven measured couplings of Zn, Ga and O in crystalline oxides and hydroxides, r²SCAN's median miss was 20%, which misses our bar of 15%, LAK's 20% and HSE06's 18%. r²SCAN's were 20 to 26% too small at three Ga, 43% at the one Zn, and up to 17% too large at three O. With semicore potentials, which we tried afterwards, its median miss was 18%. We found none at In or H, or in a film.", "series": "Quadrupole couplings: perfect cells of amorphous Ga–Zn oxide (Ga:Zn = 5:1)", "cell": {"name": "cell 2", "atoms": "Ga60 Zn12 O102", "side_Å": 12.89, "film's_density_g/cm³": 5.2}, "⁷¹Ga": {"columns": "the atom (and its neighbours), its shortest and longest bonds in Å, C_Q in MHz in r²SCAN, LAK, HSE06 and semicore r²SCAN, and η in r²SCAN", "rows": ["0 (4 O) 1.82 1.86 -13.8 -14.0 -14.4 -15.4 0.91", "1 (5 O) 1.86 2.10 -16.1 -16.2 -16.6 -17.8 0.54", "2 (5 O) 1.86 1.97 -11.2 -11.2 -11.8 -12.5 0.39", "3 (4 O) 1.82 1.85 11.9 11.7 12.2 12.8 0.62", "4 (4 O) 1.81 1.85 11.9 11.8 12.4 13.2 0.57", "5 (4 O) 1.82 1.90 -23.0 -23.1 -24.1 -24.2 0.87", "6 (5 O) 1.84 2.18 15.4 15.7 15.9 16.4 0.93", "7 (4 O) 1.81 1.86 -16.5 -16.6 -17.4 -17.9 0.27", "8 (4 O) 1.77 1.88 -24.7 -24.7 -25.8 -26.1 0.97", "9 (4 O) 1.85 1.88 14.6 14.5 15.0 15.6 0.79", "10 (5 O) 1.85 2.09 -23.5 -23.8 -24.4 -25.5 0.18", "11 (5 O) 1.86 2.06 -17.2 -17.3 -17.8 -18.0 0.51", "12 (5 O) 1.84 2.30 -19.3 -19.5 -20.0 -21.0 0.92", "13 (4 O) 1.84 1.91 34.8 34.8 35.9 37.8 0.09", "14 (4 O) 1.83 1.86 26.9 26.9 27.6 29.7 0.23", "15 (4 O) 1.84 1.97 -20.9 -21.1 -21.6 -22.7 0.90", "16 (4 O) 1.79 1.89 19.6 19.5 20.2 21.2 0.85", "17 (4 O) 1.79 1.89 10.8 10.9 11.4 11.7 0.78", "18 (5 O) 1.87 2.11 11.4 11.5 11.8 12.1 0.58", "19 (4 O) 1.85 1.97 -24.0 -24.4 -24.9 -25.9 0.72", "20 (5 O) 1.86 2.08 -17.2 -17.3 -17.8 -18.4 0.75", "21 (5 O) 1.89 2.09 -18.7 -18.9 -19.3 -20.6 0.32", "22 (4 O) 1.84 1.87 11.1 11.2 11.5 -12.5 0.99", "23 (5 O) 1.86 2.07 -17.3 -17.5 -17.9 -18.4 0.83", "24 (4 O) 1.82 1.89 -9.0 -9.0 -9.4 -10.0 0.90", "25 (5 O) 1.87 1.99 -13.8 -14.0 -14.3 -14.1 0.73", "26 (4 O) 1.83 1.89 12.3 12.1 12.5 13.4 0.20", "27 (4 O) 1.77 1.88 -20.5 -20.5 -21.6 -22.5 0.76", "28 (4 O) 1.79 1.87 -18.0 -17.9 -18.9 -20.2 0.85", "29 (4 O) 1.83 1.86 9.5 9.4 9.7 10.5 0.77", "30 (4 O) 1.85 1.97 22.3 22.6 22.9 24.6 0.25", "31 (4 O) 1.84 1.87 13.3 13.4 14.0 14.4 0.09", "32 (4 O) 1.80 1.89 -14.9 -14.8 -15.6 -16.3 0.53", "33 (5 O) 1.89 2.16 -11.6 -11.6 -12.2 -12.6 0.60", "34 (5 O) 1.86 2.00 6.0 6.0 6.1 6.6 0.86", "35 (4 O) 1.82 1.87 20.5 20.3 21.0 22.5 0.87", "36 (5 O) 1.88 2.12 11.0 11.0 11.4 11.3 0.84", "37 (4 O) 1.81 1.88 -16.7 -16.6 -17.2 -18.5 0.29", "38 (5 O) 1.84 2.08 -24.2 -24.3 -25.2 -25.9 0.26", "39 (4 O) 1.81 1.92 14.4 14.7 15.2 15.6 0.90", "40 (4 O) 1.85 1.87 14.2 14.4 14.6 15.4 0.39", "41 (4 O) 1.81 1.89 30.4 30.4 31.5 33.1 0.34", "42 (4 O) 1.79 1.86 -14.8 -14.7 -15.5 -16.4 0.43", "43 (4 O) 1.83 1.92 -11.3 -11.3 -11.7 -12.4 0.23", "44 (5 O) 1.89 1.94 14.3 14.2 14.5 15.9 0.18", "45 (4 O) 1.84 1.94 18.5 18.5 18.9 20.5 0.32", "46 (5 O) 1.88 1.95 17.5 17.4 18.2 18.9 0.19", "47 (4 O) 1.79 1.83 14.2 14.2 14.6 14.8 0.95", "48 (4 O) 1.80 1.89 -16.9 -17.0 -17.6 -18.4 0.80", "49 (4 O) 1.79 1.92 23.6 23.6 24.6 25.3 0.76", "50 (4 O) 1.83 1.88 20.0 19.9 20.6 21.7 0.41", "51 (4 O) 1.80 1.98 24.4 24.9 25.4 26.2 0.96", "52 (4 O) 1.84 1.88 14.0 14.1 14.5 15.5 0.90", "53 (5 O) 1.84 2.04 -8.5 -8.5 -8.9 -10.1 0.90", "54 (4 O) 1.85 1.87 19.0 18.9 19.3 21.0 0.20", "55 (5 O) 1.90 1.99 -14.2 -14.3 -14.7 -15.4 0.85", "56 (4 O) 1.82 1.91 -18.3 -18.3 -19.1 -20.2 0.39", "57 (4 O) 1.82 1.86 14.1 14.0 14.5 15.4 0.72", "58 (5 O) 1.90 1.99 13.3 13.4 13.6 14.3 0.43", "59 (5 O) 1.81 2.10 -18.8 -19.0 -19.6 -20.9 0.36"], "mean_size_of_C_Q_MHz": {"all": {"r²SCAN": 16.8, "LAK": 16.9, "HSE06": 17.4, "semicore r²SCAN": 18.3}, "the 39 with 4 O": {"r²SCAN": 17.7, "LAK": 17.7, "HSE06": 18.3, "semicore r²SCAN": 19.3}, "the 21 with 5 O": {"r²SCAN": 15.3, "LAK": 15.4, "HSE06": 15.8, "semicore r²SCAN": 16.5}}}, "⁶⁷Zn": {"columns": "the atom (and its neighbours), its shortest and longest bonds in Å, C_Q in MHz in r²SCAN, LAK, HSE06 and semicore r²SCAN, and η in r²SCAN", "rows": ["60 (4 O) 1.97 2.10 16.6 17.0 16.9 17.8 0.18", "61 (4 O) 1.92 2.05 44.0 45.0 44.2 46.3 0.18", "62 (4 O) 1.88 2.11 40.3 40.9 40.6 41.8 0.68", "63 (5 O) 1.95 2.14 27.4 27.9 27.6 28.7 0.64", "64 (4 O) 1.94 2.04 -16.3 -16.5 -16.9 -17.6 0.87", "65 (4 O) 1.86 2.06 24.6 25.0 25.1 24.6 0.77", "66 (5 O) 1.90 2.29 -23.9 -24.2 -25.0 -25.2 0.45", "67 (5 O) 1.99 2.38 11.1 -11.3 -11.5 11.7 0.98", "68 (4 O) 1.91 2.06 -24.8 -24.8 -25.9 -25.1 0.77", "69 (5 O) 2.05 2.11 12.0 12.4 11.9 13.0 0.56", "70 (4 O) 1.92 2.08 -14.2 -14.4 -14.7 -15.1 0.85", "71 (4 O) 1.92 2.08 21.6 21.9 21.9 22.4 0.89"], "mean_size_of_C_Q_MHz": {"all": {"r²SCAN": 23.1, "LAK": 23.5, "HSE06": 23.5, "semicore r²SCAN": 24.1}, "the 8 with 4 O": {"r²SCAN": 25.3, "LAK": 25.7, "HSE06": 25.8, "semicore r²SCAN": 26.3}, "the 4 with 5 O": {"r²SCAN": 18.6, "LAK": 19.0, "HSE06": 19.0, "semicore r²SCAN": 19.7}}}, "¹⁷O": {"columns": "the atom (and its neighbours), its shortest and longest bonds in Å, C_Q in MHz in r²SCAN, LAK, HSE06 and semicore r²SCAN, and η in r²SCAN", "rows": ["72 (Ga4) 1.84 2.30 2.72 2.58 2.82 2.74 0.32", "73 (Ga3) 1.88 1.92 5.14 4.85 5.29 5.16 0.30", "74 (Ga3) 1.82 1.97 4.88 4.56 5.07 4.90 0.22", "75 (Ga2Zn) 1.85 1.91 5.53 5.16 5.72 5.54 0.39", "76 (Ga3) 1.85 1.99 5.19 4.79 5.43 5.21 0.72", "77 (Ga3) 1.84 1.93 5.62 5.26 5.83 5.64 0.31", "78 (Ga2Zn) 1.88 1.99 2.95 2.77 3.06 2.96 0.33", "79 (Ga3Zn) 1.84 2.29 3.56 3.44 3.64 3.56 0.90", "80 (Ga3) 1.86 1.90 5.50 5.12 5.71 5.52 0.26", "81 (Ga2Zn) 1.84 2.10 5.14 4.90 5.25 5.15 0.46", "82 (GaZn2) 1.83 1.92 4.34 4.03 4.48 4.34 0.70", "83 (Ga2Zn) 1.87 1.88 5.41 5.04 5.60 5.43 0.31", "84 (Ga2Zn) 1.83 1.96 5.11 4.80 5.25 5.12 0.59", "85 (Ga2Zn) 1.84 1.94 4.12 3.77 4.34 4.13 0.25", "86 (Ga3) 1.88 1.96 6.06 5.66 6.29 6.08 0.33", "87 (Ga3) 1.82 1.94 4.68 4.39 4.87 4.70 0.78", "88 (Ga3) 1.82 1.92 4.39 4.00 4.63 4.41 0.64", "89 (Ga3) 1.80 2.09 6.04 5.68 6.23 6.05 0.32", "90 (Ga2Zn) 1.84 2.03 -5.32 -5.15 -5.43 -5.33 0.97", "91 (Ga3) 1.85 1.97 5.74 5.36 5.94 5.76 0.26", "92 (Ga3) 1.86 1.87 5.59 5.22 5.78 5.61 0.34", "93 (Ga2Zn2) 1.91 2.06 3.12 2.99 3.20 3.14 0.79", "94 (Ga2Zn) 1.85 2.01 5.43 5.08 5.59 5.44 0.81", "95 (Ga3) 1.84 1.96 5.21 4.88 5.36 5.22 0.25", "96 (Ga3) 1.84 1.89 6.41 6.01 6.61 6.44 0.12", "97 (Ga3) 1.85 1.90 3.93 3.68 4.12 3.95 0.56", "98 (Ga4) 1.89 2.10 3.06 2.84 3.23 3.06 0.30", "99 (Ga2) 1.79 1.79 -5.42 -5.06 -5.63 -5.44 0.76", "100 (Ga2Zn2) 1.85 2.38 -4.60 -4.41 -4.76 -4.62 0.21", "101 (Ga3) 1.91 1.99 4.98 4.75 5.13 4.99 0.66", "102 (Ga2Zn) 1.83 1.99 5.44 5.19 5.57 5.45 0.45", "103 (Ga3) 1.82 2.04 3.65 3.44 3.73 3.66 0.64", "104 (Ga2) 1.77 1.79 -5.08 -4.73 -5.29 -5.10 0.83", "105 (Ga2Zn) 1.83 1.97 5.46 5.14 5.61 5.47 0.66", "106 (Ga2Zn) 1.84 1.96 5.00 4.65 5.22 5.01 0.67", "107 (Ga3) 1.86 1.90 4.59 4.29 4.77 4.61 0.34", "108 (Ga3) 1.79 1.91 5.15 4.78 5.34 5.17 0.18", "109 (Ga2Zn) 1.86 2.04 5.38 4.97 5.60 5.38 0.27", "110 (Ga2Zn) 1.85 2.08 5.58 5.33 5.72 5.59 0.48", "111 (Ga2Zn) 1.81 2.02 6.18 5.82 6.34 6.20 0.26", "112 (Ga2Zn) 1.83 1.99 4.31 4.02 4.44 4.31 0.82", "113 (Ga2) 1.80 1.82 4.92 4.56 5.13 4.93 0.65", "114 (Ga3) 1.84 1.92 5.27 4.88 5.48 5.28 0.22", "115 (Ga3) 1.85 1.97 6.02 5.62 6.25 6.04 0.44", "116 (Ga2Zn) 1.86 1.92 4.85 4.46 5.06 4.86 0.44", "117 (Ga3) 1.81 2.18 -4.72 -4.45 -4.92 -4.75 0.55", "118 (Ga3) 1.84 2.02 5.67 5.20 5.91 5.68 0.14", "119 (Ga3) 1.84 1.88 5.10 4.73 5.34 5.13 0.27", "120 (Ga3) 1.86 1.90 5.24 4.90 5.44 5.26 0.47", "121 (Ga3) 1.85 1.91 5.96 5.56 6.17 5.99 0.44", "122 (Ga3) 1.86 1.94 6.28 5.87 6.47 6.29 0.28", "123 (Ga3) 1.84 2.07 5.40 5.14 5.53 5.41 0.54", "124 (Ga3) 1.86 2.00 4.11 3.94 4.23 4.13 0.57", "125 (Ga3) 1.87 1.97 6.31 5.98 6.46 6.32 0.34", "126 (Ga3) 1.83 1.95 4.41 4.13 4.55 4.42 0.48", "127 (Ga3) 1.84 1.93 5.02 4.57 5.28 5.04 0.38", "128 (Ga2Zn) 1.81 2.01 4.42 4.02 4.61 4.43 0.47", "129 (Ga3Zn) 1.85 2.10 3.66 3.54 3.74 3.68 0.39", "130 (Ga2Zn) 1.83 2.04 -4.87 -4.73 -4.97 -4.89 0.94", "131 (Ga2Zn) 1.84 2.07 5.29 5.03 5.41 5.30 0.07", "132 (Ga2Zn) 1.81 2.07 -4.27 -4.04 -4.45 -4.29 0.80", "133 (Ga4) 1.89 2.12 2.22 2.09 2.34 2.23 0.54", "134 (Ga2Zn) 1.83 2.07 5.04 4.75 5.18 5.05 0.15", "135 (Ga3) 1.86 1.92 5.02 4.73 5.18 5.04 0.65", "136 (Ga2Zn) 1.84 2.01 5.67 5.35 5.84 5.68 0.41", "137 (Ga3) 1.83 1.97 4.97 4.65 5.16 4.98 0.35", "138 (Ga2Zn) 1.81 1.99 5.61 5.27 5.77 5.62 0.48", "139 (Ga3) 1.84 1.94 4.38 4.01 4.60 4.40 0.78", "140 (Ga2Zn) 1.85 2.04 4.19 3.96 4.29 4.20 0.94", "141 (Ga2Zn) 1.86 2.04 5.60 5.20 5.77 5.62 0.85", "142 (Ga2Zn) 1.79 2.13 -5.03 -4.76 -5.23 -5.05 0.81", "143 (Ga2Zn) 1.86 1.99 5.53 5.11 5.77 5.54 0.64", "144 (Ga2Zn) 1.82 2.05 6.06 5.61 6.25 6.07 0.67", "145 (Ga2Zn) 1.88 1.92 3.91 3.59 4.11 3.93 0.73", "146 (Ga3) 1.84 1.96 4.67 4.42 4.79 4.69 0.36", "147 (Ga2Zn) 1.84 2.03 2.32 2.35 2.35 2.32 0.90", "148 (Ga3) 1.86 1.92 6.16 5.80 6.35 6.18 0.44", "149 (Ga3) 1.88 1.99 4.80 4.55 4.93 4.81 0.17", "150 (Ga3) 1.86 1.91 5.73 5.36 5.93 5.75 0.68", "151 (Ga3) 1.87 2.00 5.51 5.08 5.77 5.52 0.65", "152 (Ga2Zn) 1.84 2.08 3.47 3.31 3.57 3.48 0.83", "153 (Ga2Zn) 1.89 1.90 4.69 4.26 4.92 4.70 0.14", "154 (Ga2Zn) 1.77 1.88 5.12 4.69 5.33 5.13 0.55", "155 (Ga2Zn) 1.82 2.09 5.84 5.43 6.02 5.86 0.44", "156 (Ga3) 1.81 1.95 4.10 3.81 4.25 4.10 0.75", "157 (Ga2Zn) 1.82 2.05 5.52 5.11 5.71 5.52 0.49", "158 (Ga3Zn) 1.86 2.08 -1.34 -1.23 -1.38 -1.35 0.69", "159 (Ga3) 1.84 1.90 4.43 4.21 4.58 4.45 0.51", "160 (Ga3) 1.83 1.92 6.12 5.69 6.35 6.15 0.31", "161 (Ga3) 1.85 1.96 5.65 5.33 5.82 5.67 0.31", "162 (Ga2Zn) 1.80 2.11 -4.21 -3.90 -4.42 -4.24 0.84", "163 (Ga3) 1.83 1.91 5.78 5.31 6.04 5.80 0.08", "164 (Ga4) 1.89 2.11 2.76 2.67 2.82 2.78 0.51", "165 (Ga3) 1.90 1.98 5.86 5.62 5.95 5.88 0.26", "166 (Ga3) 1.85 1.88 5.94 5.53 6.16 5.97 0.50", "167 (Ga3) 1.86 1.92 5.34 4.90 5.56 5.35 0.56", "168 (GaZn3) 1.86 2.14 2.48 2.33 2.53 2.48 0.69", "169 (Ga2Zn) 1.86 1.94 5.63 5.25 5.81 5.64 0.60", "170 (Ga3) 1.84 1.95 4.29 3.87 4.53 4.31 0.78", "171 (Ga2Zn) 1.84 2.11 5.04 4.75 5.21 5.05 0.48", "172 (Ga2Zn) 1.79 2.05 5.30 4.96 5.45 5.31 0.60", "173 (Ga2Zn) 1.81 1.97 5.18 4.74 5.40 5.19 0.40"], "mean_size_of_C_Q_MHz": {"all": {"r²SCAN": 4.9, "LAK": 4.58, "HSE06": 5.07, "semicore r²SCAN": 4.91}, "the 3 with 2 metals": {"r²SCAN": 5.14, "LAK": 4.78, "HSE06": 5.35, "semicore r²SCAN": 5.16}, "the 89 with 3 metals": {"r²SCAN": 5.11, "LAK": 4.78, "HSE06": 5.28, "semicore r²SCAN": 5.12}, "the 10 with 4 metals": {"r²SCAN": 2.95, "LAK": 2.81, "HSE06": 3.05, "semicore r²SCAN": 2.96}}}, "run_times": ["r²SCAN ground state, with core levels and field gradients, in VASP (174 atoms): 493 s on 16 vCPUs (Intel Xeon).", "LAK ground state, with core levels and field gradients, in VASP (174 atoms): 748 s on 16 vCPUs (AMD EPYC).", "HSE06 ground state, with core levels and field gradients, in VASP (174 atoms): 4,267 s on 16 vCPUs (AMD EPYC).", "semicore r²SCAN ground state, with core levels and field gradients, in VASP (174 atoms): 1,738 s on 16 vCPUs (AMD EPYC)."]}